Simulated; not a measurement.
{"formula": "LiBO2", "space_group": "I-42d", "property": "Bader charges", "method": {"name": "r²SCAN, with Bader's analysis of the density", "program": "our DFT code", "known_error": "In our tests on over 100 crystals, our DFT code's and VASP's mean charges of an element differed by 0.01 e in the median, and by about 0.3 e at most, in perchlorates, where our DFT code's match a calculation with all the electrons."}, "notes": ["A Bader charge is not an oxidation state: in a salt it's usually smaller, and in an alloy it also counts how the atoms share the space.", "Our own script averages the atoms' charges, and gives any maximum of the density on a bond between two like atoms of a non-metal or metalloid to those atoms.", "The remaining notes are on the crystal's structure and ground state.", "The measured crystal that matches it was made under high pressure, and may be only metastable at normal pressure.", "The gap in r²SCAN is typically 20 to 30% too narrow, by our tests."], "values": {"mean_charges_e": {"Li": 0.89, "B": 2.43, "O": -1.66}, "mean_basin_volumes_Å3": {"Li": 2.8, "B": 1.2, "O": 12.2}}, "structure": {"cell": {"a": 4.177, "c": 6.535}, "sites": [["Li", "4a", 0, 0, 0], ["B", "4b", 0, 0, 0.5], ["O", "8d", 0.3412, 0.25, 0.125]], "relaxed_in": "r²SCAN", "starting_structure": "a measured one from the Crystallography Open Database"}, "ground_state": {"method": "r²SCAN", "program": "our DFT code", "energy_above_hull_meV_per_atom": 0, "magnetic_order": "none"}, "run_times": {"this_property": ["Our DFT code, r²SCAN single point with Bader charges (8 atoms, 9×9×9 k-mesh): 12 s on 4 vCPUs (AMD EPYC)."]}}